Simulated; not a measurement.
{"formula": "Na2WF7", "space_group": "C2/c", "property": "altermagnetism and spin splitting", "method": {"name": "r²SCAN+U (U = 3 eV on W)", "program": "dft", "known_error": "Its classing of a given order agreed with a second analysis for all 137 antiferromagnets in our tests, so it is as sure as the calculated order and structure."}, "notes": ["These values belong to the calculated collinear order, which may well not be the real one, and another order would have others.", "The values leave out spin–orbit coupling.", "The remaining notes are on the crystal's structure and ground state.", "The gap in r²SCAN+U may be too narrow, but a U on Mo or W can also open a gap in a crystal that is really a metal.", "The magnetic orders were compared without spin–orbit coupling, which is strong on W, and can change which is lowest.", "r²SCAN+U can choose the wrong magnetic order, or give one to a crystal that really has none.", "A U can give moments to a compound with one d electron that really has none, as it does the metal SrVO₃, and VO₂, whose ions really pair."], "caution": "The crystal's structure or ground state is in some doubt; see the notes after the results.", "values": {"is_altermagnet": false, "largest_spin_moment_within_a_sphere_μB": 0.47}, "structure": {"cell": {"a": 12.35, "b": 6.201, "c": 8.547, "beta": 126.81}, "sites": [["Na", "8f", 0.1891, 0.0871, 0.2891], ["W", "4e", 0, 0.629, 0.25], ["F", "4e", 0, 0.9482, 0.25], ["F", "8f", 0.0857, 0.3249, 0.0252], ["F", "8f", 0.1228, 0.3798, 0.3804], ["F", "8f", 0.1634, 0.2963, 0.7768]], "relaxed_in": "r²SCAN+U (U = 3 eV on W)", "starting_structure": "a calculated one from the Alexandria database"}, "ground_state": {"method": "r²SCAN+U", "program": "dft", "energy_above_hull_meV_per_atom": 27, "magnetic_order": "antiferromagnetic", "kind_of_order_is_decided_in_this_method": false}, "notes_on_the_results": {"notes": ["In the calculated order, spins are opposed in all of the W–W pairs at 4.56 Å and in all at 5.20 Å. The real crystal's pattern can be another.", "It isn't an altermagnet, since an inversion takes one spin's atoms to the other's, which makes the two spins' bands the same at every k-point. None of the orders that were searched is one.", "The remaining notes are on the crystal's structure and ground state.", "The magnetic order is undecided, since the lowest states are too close to rank with confidence.", "The gap depends on the order: in r²SCAN+U and on the same k-points, another state, with a net moment of 1.0 μB per formula unit, has a gap that is 0.18 eV narrower."]}}